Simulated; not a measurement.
{"material": "Sr(001) on SrMoO₄(001) (scheelite structure)", "family": "metal films on ceramics with which they would react", "design": {"metal": "Sr(001)", "substrate": "SrMoO4(001)"}, "interface": "Sr(001) on SrMoO₄(001) (scheelite structure)", "metal_structure": "fcc", "model": "A clean film on a clean face, at 0 K. It is strained to a common cell with at least six of its atoms to a layer, and never to a smaller one or a multiple of that, even where the two lattices match, so it usually meets the face at many different sites. The work of adhesion is the work to part them, or twice the metal's surface energy if that is less. The contact angle follows from it by the Young–Dupré equation.", "method": "r²SCAN+rVV10 with PAW at 450 eV, in the DFT code. The learned potential PET-MAD searched for the face's reconstruction and the film's placing, and DFT relaxed the lowest that it found, with the ceramic's lower half held and the film's outer layers rigid. There is no dipole correction. Each material's crystal and surface energy, and an insulator's band edges, were calculated once beforehand, and aren't among this design's timed runs.", "check_against_measurements": {"summary": "This method failed its check. On 45 pairs that would react, changes in the work of adhesion were 1.3 J/m² from those of liquid drops, mostly read at second hand, where 0.45 was allowed and predicting none gives 0.94. Under half of the large changes had the right sign. The drops' works were divided by 0.78, for temperature. A real drop lies on the products of its reaction, while this film lies on the unreacted crystal. The angle was not scored, and the height and any barrier are unchecked.", "properties": {}}, "warnings": ["A barrier below about 1 eV may be no barrier at all, since r²SCAN's Fermi level stops near its own conduction edge, which lies up to 0.8 eV below HSE06's.", "There is no Hubbard U, and no spin unless the metal is a magnet, so electrons that pass to the oxide's cations are poorly described."], "caution": "Some of these results are doubtful; see the notes after them.", "work_of_adhesion_J_per_m2": 0.84, "work_to_part_J_per_m2": 0.86, "work_to_part_before_sides_relax_J_per_m2": 1.44, "work_to_part_by_PET_MAD_J_per_m2": 0.83, "given_back_as_sides_relax_J_per_m2": {"film": 0.15, "ceramic": 0.43}, "contact_angle_degrees": 0, "metal_surface_energy_J_per_m2": 0.42, "ceramic_surface_energy_mean_of_both_faces_J_per_m2": 0.67, "first_layer_above_highest_ceramic_atom_angstrom": 1.68, "first_layer_to_nearest_ceramic_atom": {"Sr–O": {"least_angstrom": 2.33, "mean_angstrom": 2.4, "film_atoms": 8, "film_atoms_near_the_least": 8, "near_means_within_angstrom": 0.35}, "Sr–Sr": {"least_angstrom": 3.75, "mean_angstrom": 3.92, "film_atoms": 8, "film_atoms_near_the_least": 7, "near_means_within_angstrom": 0.35}, "Sr–Mo": {"least_angstrom": 3.56, "mean_angstrom": 3.78, "film_atoms": 8, "film_atoms_near_the_least": 7, "near_means_within_angstrom": 0.35}}, "in_the_top_angstrom_of_a_cell_of_the_bare_face": "2 O, 1 Sr and 1 Mo", "area_angstrom2": 145.0, "film_principal_strains": [-0.0075, -0.0075], "angle_as_laid_between_film_shortest_in_plane_bond_and_face_shortest_repeat_degrees": 18.4, "k_mesh": [2, 2, 1], "electron_barrier_with_HSE06_edges_eV": 0.48, "ceramic_HSE06_gap_on_its_mesh_eV": 5.23, "barrier_range_over_the_middle_atoms_eV": 0.28, "barrier_definition": "The bulk's HSE06 conduction edge, lined up on the electrostatic potential at the slab's middle atoms, less the slab's r²SCAN+rVV10 Fermi level. The range is the span of those atoms' line-ups. That span is between single sites of a thin, relaxed slab, and isn't the mean's error. In 173 test designs the innermost atoms alone moved the mean by at most about 0.25 eV.", "bulk_HSE06_and_r2SCAN_edges_seconds_on_16_CPUs": 236, "crystals": ["SrMoO₄ is indexed in I41/a, with a = 5.385 Å, c = 11.894 Å, as DFT relaxed it. It started from the Crystallography Open Database's entry 4001303, which PET-MAD relaxed first."], "structure_relaxed_by_PET_MAD": {"cell_angstrom": [[5.385, 10.769, 0.0], [-10.769, 5.385, 0.0], [0.0, 0.0, 33.422]], "elements": ["O", "O", "O", "O", "O", "O", "O", "O", "O", "O", "Sr", "Sr", "Sr", "Sr", "Sr", "Mo", "Mo", "Mo", "Mo", "Mo", "O", "O", "O", "O", "O", "O", "O", "O", "O", "O", "O", "O", "O", "O", "O", "O", "O", "O", "O", "O", "Sr", "Sr", "Sr", "Sr", "Sr", "Mo", "Mo", "Mo", "Mo", "Mo", "O", "O", "O", "O", "O", "O", "O", "O", "O", "O", "O", "O", "O", "O", "O", "O", "O", "O", "O", "O", "Sr", "Sr", "Sr", "Sr", "Sr", "Mo", "Mo", "Mo", "Mo", "Mo", "O", "O", "O", "O", "O", "O", "O", "O", "O", "O", "O", "O", "O", "O", "O", "O", "O", "O", "O", "O", "Sr", "Sr", "Sr", "Sr", "Sr", "Mo", "Mo", "Mo", "Mo", "Mo", "O", "O", "O", "O", "O", "O", "O", "O", "O", "O", "Sr", "Sr", "Sr", "Sr", "Sr", "Sr", "Sr", "Sr", "Sr", "Sr", "Sr", "Sr", "Sr", "Sr", "Sr", "Sr", "Sr", "Sr", "Sr", "Sr", "Sr", "Sr", "Sr", "Sr", "Sr", "Sr", "Sr", "Sr", "Sr", "Sr", "Sr", "Sr"], "positions_angstrom": [[-4.56, 9.26, 5.501], [-4.56, 14.645, 5.501], [0.824, 3.875, 5.501], [0.824, 9.26, 5.501], [-4.56, 3.875, 5.501], [-0.823, 6.898, 5.5], [-0.823, 12.282, 5.5], [-6.207, 6.898, 5.5], [-6.207, 12.282, 5.5], [-0.823, 1.513, 5.5], [-2.69, 10.77, 6.461], [-8.075, 5.385, 6.461], [-8.075, 10.77, 6.461], [2.694, 10.77, 6.461], [-2.69, 5.385, 6.461], [-5.383, 8.078, 6.497], [-5.383, 13.463, 6.497], [0.002, 2.693, 6.497], [0.002, 8.078, 6.497], [-5.383, 2.693, 6.497], [-1.293, 8.924, 7.417], [-6.678, 3.539, 7.417], [-6.678, 8.924, 7.417], [4.092, 8.924, 7.417], [-1.293, 3.539, 7.417], [-4.088, 7.231, 7.415], [-4.088, 12.615, 7.415], [-9.472, 7.231, 7.415], [1.297, 7.231, 7.415], [1.297, 12.615, 7.415], [-1.266, 6.171, 8.418], [-1.266, 11.555, 8.418], [-6.651, 6.171, 8.418], [-6.651, 11.555, 8.418], [-1.266, 0.786, 8.418], [-4.116, 9.984, 8.419], [-4.116, 15.368, 8.419], [1.269, 4.599, 8.419], [1.269, 9.984, 8.419], [-4.116, 4.599, 8.419], [-2.692, 8.077, 9.389], [-2.692, 13.461, 9.389], [-8.076, 8.077, 9.389], [2.693, 8.077, 9.389], [-2.692, 2.692, 9.389], [-5.384, 5.384, 9.388], [-5.384, 10.769, 9.388], [-10.768, 5.384, 9.388], [0.001, 5.384, 9.388], [0.001, 10.769, 9.388], [-0.756, 9.497, 10.367], [-6.14, 4.112, 10.367], [-6.14, 9.497, 10.367], [4.629, 9.497, 10.367], [-0.756, 4.112, 10.367], [-4.629, 6.657, 10.367], [-4.629, 12.041, 10.367], [-10.014, 6.657, 10.367], [0.756, 6.657, 10.367], [0.756, 12.041, 10.367], [-1.941, 6.673, 11.461], [-1.915, 12.027, 11.443], [-7.311, 6.624, 11.571], [-7.29, 12.036, 11.436], [-1.931, 1.291, 11.485], [-3.484, 9.503, 11.459], [-3.453, 14.895, 11.482], [1.949, 4.095, 11.501], [1.909, 9.491, 11.417], [-3.45, 4.098, 11.457], [-5.393, 8.085, 12.364], [-5.38, 13.47, 12.319], [0.002, 2.692, 12.353], [-0.018, 8.068, 12.309], [0.007, 13.458, 12.328], [-2.689, 5.379, 12.396], [-2.694, 10.768, 12.4], [-8.112, 5.363, 12.501], [-8.036, 10.772, 12.411], [2.657, 10.764, 12.381], [-3.958, 6.149, 13.398], [-3.948, 11.571, 13.396], [-9.391, 6.206, 13.424], [1.506, 6.233, 13.405], [1.39, 11.528, 13.377], [-1.482, 9.902, 13.39], [-6.86, 4.527, 13.51], [-6.76, 10.03, 13.418], [3.878, 9.953, 13.406], [-1.407, 4.603, 13.37], [-4.137, 8.808, 14.61], [-3.92, 14.388, 14.39], [1.464, 3.561, 14.55], [1.269, 8.791, 14.426], [-4.033, 3.434, 14.574], [-1.483, 7.241, 14.666], [-1.401, 12.558, 14.351], [-6.807, 7.283, 14.673], [-6.663, 12.791, 14.504], [-1.456, 1.882, 14.679], [-5.36, 5.404, 15.243], [-5.327, 10.853, 15.289], [-10.839, 5.322, 15.28], [0.04, 5.421, 15.22], [-0.039, 10.729, 15.216], [-2.76, 8.129, 15.524], [-2.6, 13.532, 15.247], [-8.13, 8.078, 15.57], [2.66, 8.091, 15.298], [-2.719, 2.757, 15.575], [-3.602, 7.063, 16.818], [-3.57, 12.467, 16.376], [-9.123, 6.872, 16.517], [2.025, 6.758, 16.353], [1.738, 12.444, 16.777], [-1.948, 9.499, 16.411], [-6.984, 3.724, 16.45], [-7.214, 9.152, 16.8], [3.23, 9.444, 16.362], [-1.898, 4.133, 16.44], [3.177, 16.292, 18.343], [6.277, 12.43, 18.759], [-0.204, 18.617, 18.309], [-0.042, 13.689, 18.18], [2.486, 10.582, 18.351], [8.12, 16.44, 18.351], [-4.117, 13.324, 18.54], [3.483, 20.454, 18.767], [6.015, 18.571, 21.58], [7.422, 14.585, 21.937], [0.534, 21.494, 21.704], [1.903, 17.548, 21.908], [3.223, 13.47, 21.637], [4.61, 9.408, 21.791], [-1.989, 15.914, 21.598], [-0.722, 11.91, 21.85], [4.644, 16.044, 24.889], [5.99, 12.005, 24.889], [-0.74, 18.736, 24.889], [0.606, 14.698, 24.889], [1.952, 10.659, 24.889], [8.683, 17.39, 24.889], [-3.433, 13.351, 24.889], [3.298, 20.082, 24.889], [5.99, 18.736, 27.922], [7.336, 14.698, 27.922], [0.606, 21.428, 27.922], [1.952, 17.39, 27.922], [3.298, 13.352, 27.922], [4.644, 9.313, 27.922], [-2.087, 16.044, 27.922], [-0.74, 12.005, 27.922]]}, "structure_relaxed_by_DFT": {"cell_angstrom": [[5.385, 10.769, 0.0], [-10.769, 5.385, 0.0], [0.0, 0.0, 33.422]], "elements": ["O", "O", "O", "O", "O", "O", "O", "O", "O", "O", "Sr", "Sr", "Sr", "Sr", "Sr", "Mo", "Mo", "Mo", "Mo", "Mo", "O", "O", "O", "O", "O", "O", "O", "O", "O", "O", "O", "O", "O", "O", "O", "O", "O", "O", "O", "O", "Sr", "Sr", "Sr", "Sr", "Sr", "Mo", "Mo", "Mo", "Mo", "Mo", "O", "O", "O", "O", "O", "O", "O", "O", "O", "O", "O", "O", "O", "O", "O", "O", "O", "O", "O", "O", "Sr", "Sr", "Sr", "Sr", "Sr", "Mo", "Mo", "Mo", "Mo", "Mo", "O", "O", "O", "O", "O", "O", "O", "O", "O", "O", "O", "O", "O", "O", "O", "O", "O", "O", "O", "O", "Sr", "Sr", "Sr", "Sr", "Sr", "Mo", "Mo", "Mo", "Mo", "Mo", "O", "O", "O", "O", "O", "O", "O", "O", "O", "O", "Sr", "Sr", "Sr", "Sr", "Sr", "Sr", "Sr", "Sr", "Sr", "Sr", "Sr", "Sr", "Sr", "Sr", "Sr", "Sr", "Sr", "Sr", "Sr", "Sr", "Sr", "Sr", "Sr", "Sr", "Sr", "Sr", "Sr", "Sr", "Sr", "Sr", "Sr", "Sr"], "positions_angstrom": [[-4.56, 9.26, 5.501], [-4.56, 14.645, 5.501], [0.824, 3.875, 5.501], [0.824, 9.26, 5.501], [-4.56, 3.875, 5.501], [-0.823, 6.898, 5.5], [-0.823, 12.282, 5.5], [-6.207, 6.898, 5.5], [-6.207, 12.282, 5.5], [-0.823, 1.513, 5.5], [-2.69, 10.77, 6.461], [-8.075, 5.385, 6.461], [-8.075, 10.77, 6.461], [2.694, 10.77, 6.461], [-2.69, 5.385, 6.461], [-5.383, 8.078, 6.497], [-5.383, 13.463, 6.497], [0.002, 2.693, 6.497], [0.002, 8.078, 6.497], [-5.383, 2.693, 6.497], [-1.293, 8.924, 7.417], [-6.678, 3.539, 7.417], [-6.678, 8.924, 7.417], [4.092, 8.924, 7.417], [-1.293, 3.539, 7.417], [-4.088, 7.231, 7.415], [-4.088, 12.615, 7.415], [-9.472, 7.231, 7.415], [1.297, 7.231, 7.415], [1.297, 12.615, 7.415], [-1.266, 6.171, 8.418], [-1.266, 11.555, 8.418], [-6.651, 6.171, 8.418], [-6.651, 11.555, 8.418], [-1.266, 0.786, 8.418], [-4.116, 9.984, 8.419], [-4.116, 15.368, 8.419], [1.269, 4.599, 8.419], [1.269, 9.984, 8.419], [-4.116, 4.599, 8.419], [-2.692, 8.077, 9.389], [-2.692, 13.461, 9.389], [-8.076, 8.077, 9.389], [2.693, 8.077, 9.389], [-2.692, 2.692, 9.389], [-5.384, 5.384, 9.388], [-5.384, 10.769, 9.388], [-10.768, 5.384, 9.388], [0.001, 5.384, 9.388], [0.001, 10.769, 9.388], [-0.756, 9.497, 10.367], [-6.14, 4.112, 10.367], [-6.14, 9.497, 10.367], [4.629, 9.497, 10.367], [-0.756, 4.112, 10.367], [-4.629, 6.657, 10.367], [-4.629, 12.041, 10.367], [-10.014, 6.657, 10.367], [0.756, 6.657, 10.367], [0.756, 12.041, 10.367], [-1.925, 6.662, 11.399], [-1.896, 12.002, 11.358], [-7.286, 6.614, 11.457], [-7.278, 12.004, 11.385], [-1.923, 1.289, 11.404], [-3.504, 9.526, 11.384], [-3.47, 14.917, 11.386], [1.92, 4.103, 11.408], [1.904, 9.51, 11.381], [-3.481, 4.15, 11.413], [-5.402, 8.084, 12.383], [-5.374, 13.482, 12.324], [-0.005, 2.694, 12.388], [-0.024, 8.062, 12.344], [0.02, 13.456, 12.333], [-2.69, 5.403, 12.383], [-2.701, 10.774, 12.351], [-8.088, 5.364, 12.424], [-8.067, 10.758, 12.366], [2.682, 10.775, 12.349], [-3.904, 6.234, 13.416], [-3.945, 11.615, 13.323], [-9.287, 6.29, 13.383], [1.473, 6.232, 13.326], [1.462, 11.579, 13.372], [-1.521, 9.863, 13.339], [-6.818, 4.532, 13.404], [-6.846, 9.967, 13.408], [3.937, 9.982, 13.33], [-1.434, 4.571, 13.332], [-4.139, 8.925, 14.433], [-3.897, 14.441, 14.214], [1.376, 3.594, 14.409], [1.298, 8.856, 14.345], [-4.094, 3.471, 14.437], [-1.386, 7.23, 14.447], [-1.378, 12.512, 14.217], [-6.67, 7.281, 14.553], [-6.644, 12.762, 14.387], [-1.348, 1.878, 14.581], [-5.372, 5.372, 15.21], [-5.353, 10.867, 15.238], [-10.737, 5.361, 15.212], [0.034, 5.422, 15.198], [-0.044, 10.718, 15.171], [-2.747, 8.11, 15.219], [-2.62, 13.494, 15.07], [-8.077, 8.13, 15.282], [2.698, 8.115, 15.188], [-2.733, 2.726, 15.338], [-3.573, 7.057, 16.561], [-3.643, 12.46, 16.183], [-8.974, 6.924, 16.359], [2.012, 6.776, 16.214], [1.719, 12.364, 16.534], [-1.91, 9.397, 16.246], [-7.04, 3.618, 16.364], [-7.235, 9.246, 16.558], [3.361, 9.456, 16.225], [-1.958, 4.121, 16.249], [3.069, 16.258, 18.124], [6.426, 12.467, 18.581], [-0.179, 18.713, 17.977], [0.033, 13.624, 17.984], [2.561, 10.619, 18.149], [8.167, 16.478, 18.184], [-3.878, 13.282, 18.396], [3.474, 20.341, 18.573], [6.0, 18.598, 21.464], [7.337, 14.613, 21.819], [0.478, 21.413, 21.481], [1.88, 17.504, 21.743], [3.223, 13.435, 21.55], [4.665, 9.392, 21.609], [-1.933, 15.971, 21.46], [-0.756, 11.918, 21.663], [4.627, 16.029, 24.707], [5.973, 11.99, 24.707], [-0.758, 18.721, 24.707], [0.588, 14.683, 24.707], [1.934, 10.644, 24.707], [8.665, 17.375, 24.707], [-3.45, 13.337, 24.707], [3.281, 20.067, 24.707], [5.973, 18.721, 27.74], [7.319, 14.683, 27.74], [0.588, 21.414, 27.74], [1.934, 17.375, 27.74], [3.281, 13.337, 27.74], [4.627, 9.298, 27.74], [-2.104, 16.029, 27.74], [-0.758, 11.99, 27.74]]}, "work_of_adhesion_is_capped": "The calculated work to part is larger than the metal's own work of cohesion, so the work of adhesion is the latter. The work to part is the interface's, and a margin of under about 0.1 J/m² doesn't settle which would break first.", "notes_on_the_results": {"warnings": ["The first layer's atoms have moved sideways against one another by 0.9 Å in rms, so that layer has turned or rearranged under the rest of the film, and the results are for that structure. In PET-MAD this placing takes 0.83 J/m² to part, against a median of 0.82 for all 16.", "The ceramic's top, from which the height is taken, is at its highest O, and 0.31 Å above the bare face's. Of the atoms in its outer 1 Å, 5 of 10 O have risen by 0.10 to 0.31 Å and 2 of 5 Sr have sunk by 0.10 to 0.13 Å. The rest have kept their heights within 0.1 Å.", "By PET-MAD's energies of known phases, these two would react, by 0.81 eV an atom. This is their contact before any new phase has grown."]}, "run_times": ["search of a film's placings with PET-MAD (152 atoms): 338 s on 16 vCPUs (AMD EPYC).", "r²SCAN+rVV10 relaxation of a slab, 5 runs (32 to 152 atoms): 55 to 1,262 s each on 16 vCPUs (AMD EPYC, Intel Xeon).", "r²SCAN+rVV10 levels of a slab (152 atoms): 181 s on 16 vCPUs (Intel Xeon)."]}